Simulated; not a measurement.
{"formula": "Fe3Si", "space_group": "Fm-3m", "property": "sound speeds, the Debye temperature, and rough estimates of the thermal conductivity", "method": {"name": "Christoffel's equation for sound, starting from the crystal as relaxed in rVV10", "program": "VASP 6.6.1", "run_in": "rVV10", "by_quantity": ["Debye temperature, longitudinal speed of sound, transverse speed of sound: rVV10, from the elastic constants"], "in_general": "The elastic constants, from strained cells in the ground state's own method, give the speeds and the Debye temperature. Cahill's model gives the conductivity of a glass, and Slack's formula a rough one for the crystal, with no scattering calculated and the anharmonicity guessed from Poisson's ratio. In our test on 51 measured crystals, with r²SCAN's elastic constants, Slack's was typically off by a factor of 2.6, either way. The ground state's own program gives the stresses. Our own scripts fit the elastic constants to them, and apply the published formulas."}, "values": {"longitudinal_sound_speed_of_a_polycrystal_in_km/s": 6.76, "shear_sound_speed_of_a_polycrystal_in_km/s": 3.67, "Debye_mean_of_the_sound_speeds_in_km/s": 4.02, "highest_sound_speed_in_any_direction_in_km/s": 7.39, "lowest_sound_speed_in_any_direction_in_km/s": 2.71, "acoustic_impedance_of_a_polycrystal_in_MRayl": 49.6, "Debye_temperature_from_the_elastic_constants_in_K": 538, "least_lattice_thermal_conductivity_at_300_K_by_Cahill's_model_in_W/(m_K)": 1.28, "lattice_thermal_conductivity_at_300_K_by_Slack's_formula_in_W/(m_K)": null}, "structure": {"cell": {"a": 5.616}, "sites": [["Fe", "4a", 0, 0, 0], ["Fe", "8c", 0.25, 0.25, 0.25], ["Si", "4b", 0.5, 0.5, 0.5]], "relaxed_in": "rVV10", "starting_structure": "a measured one from the Crystallography Open Database"}, "notes_on_the_results": {"notes": ["Sound, from the elastic constants by VASP's rVV10: in a polycrystal 6.76 km/s lengthwise and 3.67 in shear, from a bulk modulus of 203 GPa, a shear modulus of 99.0 GPa and a density of 7.34 g/cm³. Its acoustic impedance is 49.6 MRayl.", "The three waves' speeds in km/s are 6.12, 4.50 and 4.50 along a. Over all directions they range from 2.71 to 7.39.", "Debye temperature: 538 K, from a mean speed of 4.02 km/s, which is over the single crystal's directions and weights the slowest waves most.", "Cahill's model gives 1.28 W/(m K) at 300 K for the conductivity that its lattice would have as a glass, which is roughly the least that it could have.", "In rVV10 it is a metal, whose electrons carry and scatter heat, so Slack's estimate is left out."]}, "run_times": {"this_calculation": ["The learned potential PET-OMat, finite-difference Hessian to precondition DFT's relaxation, 3 runs (4 atoms): 1 to 13 s each on 4 vCPUs (AMD EPYC), summing to 26 s.", "VASP, rVV10 relaxation in a fixed cell for the elastic constants, 3 runs (4 atoms, 19×19×19 k-mesh, spin-polarised): from 2.1 min (1 step) to 15 min (3 steps) on 16 vCPUs, summing to 30 min.", "Together these used 8.1 vCPU-hours."]}}